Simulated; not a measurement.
{"formula": "Y4IrSi3", "space_group": "Pmm2", "property": "electric field gradients and quadrupole couplings", "method": {"name": "r²SCAN", "program": "dft", "known_error": "These runs use the DFT code's usual PAW data, as the ground state did."}, "notes": ["The gradients are for atoms at rest. Vzz is the tensor's principal value of largest size. A coupling is the size of eQVzz/h, for the isotope's tabulated quadrupole moment Q (Stone, IAEA, INDC(NDS)-0833, 2021). A site's number counts its element's sites in the structure's order.", "Spin–orbit coupling is left out, which can move the gradients at and beside Ir. In our tests it moved some heavy elements' by next to nothing, and Bi's in Bi₂Se₃ by over half.", "The gradients are those of the magnetic state, whose order, uneven filling of the orbitals or slight distortion can give a site a gradient or an asymmetry that the structure's symmetry forbids. Where it makes a site's atoms differ, the largest is given. An NQR line leaves out the hyperfine field of that order, which would split it."], "caution": "Some of these results are doubtful; see the notes after them.", "values": {"sites": {"Y1": {"Vzz_1e21_V_per_m2": -4.57, "asymmetry": 0.41}, "Y2": {"Vzz_1e21_V_per_m2": -2.27, "asymmetry": 0.29}, "Y3": {"Vzz_1e21_V_per_m2": 0.83, "asymmetry": 0.63}, "Y4": {"Vzz_1e21_V_per_m2": -6.24, "asymmetry": 0.61}, "Ir": {"Vzz_1e21_V_per_m2": -24.9, "asymmetry": 0.5, "Vzz_axis": "along c", "isotope": "191Ir", "quadrupole_coupling_size_MHz": 491, "highest_NQR_line_MHz": 256}, "Si1": {"Vzz_1e21_V_per_m2": -2.86, "asymmetry": 0.52}, "Si2": {"Vzz_1e21_V_per_m2": -1.0, "asymmetry": 1.0}, "Si3": {"Vzz_1e21_V_per_m2": -2.79, "asymmetry": 0.82}}}, "structure": {"cell": {"a": 3.844, "b": 4.257, "c": 10.714}, "sites": [["Y", "1a", 0, 0, 0], ["Y", "1b", 0, 0.5, 0.4989], ["Y", "1c", 0.5, 0, 0.714], ["Y", "1d", 0.5, 0.5, 0.2189], ["Ir", "1a", 0, 0, 0.2824], ["Si", "1b", 0, 0.5, 0.7822], ["Si", "1c", 0.5, 0, 0.4262], ["Si", "1d", 0.5, 0.5, 0.925]], "relaxed_in": "r²SCAN", "starting_structure": "a calculated one from the Alexandria database"}, "ground_state": {"method": "r²SCAN", "program": "dft", "energy_above_hull_meV_per_atom": 43, "magnetic_order": "ferromagnetic", "kind_of_order_is_decided_in_this_method": false}, "notes_on_the_results": {"notes": ["By Löwdin's projections in the DFT code, Ir's d orbitals hold 8.11 electrons, and dxy + dx²−y² − (dxz + dyz)/2 − dz² is +0.10, with z along the axis of Vzz. These counts move charge from anions to cations, so they compare only between sites with like neighbours, and to about 0.03 electron. A positive imbalance makes Vzz more positive, but uneven p orbitals, which aren't counted, often outweigh it.", "The gradient at Ir is less sure than the known error says.", "At Y1, Y2, Y3, Y4, Si1, Si2 and Si3, a coarser mesh of k-points may change the gradient by up to a quarter, or by 0.04 × 10²¹ V/m² where it is small.", "Where the asymmetry is near 1, Vzz's sign and axis say little.", "The remaining notes are on the crystal's structure and ground state.", "The magnetic order is undecided, since the lowest states are too close to rank with confidence. DFT often gives a metal weak moments that the real one lacks, so this one's may not be real."]}, "run_times": {"this_property": ["r²SCAN single point with electric field gradients (8 atoms, 2,240 k-points, spin-polarised): 94 s on 16 vCPUs (Intel Xeon).", "r²SCAN single point with electric field gradients on a coarser k-mesh as a check (8 atoms, 1,056 k-points, spin-polarised): 6.7 min on 4 vCPUs (Intel Xeon).", "r²SCAN single point (8 atoms, 528 k-points, spin-polarised): 38 s on 16 vCPUs (AMD EPYC).", "Together these used 62 vCPU-minutes."]}}